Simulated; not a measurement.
{"formula": "Cs2KMn2Br7", "space_group": "I4/mmm", "property": "refractive index and optical absorption", "method": {"name": "r²SCAN+U+rVV10 by independent particles, moved to HSE06's gap, without excitons, local fields, phonons or spin–orbit coupling", "program": "dft", "known_error": "We have no test on magnets, and in our tests on 54 other crystals with direct gaps over 1.2 eV, it missed the refractive index measured below the gap by 3% on average."}, "notes": ["In a magnet one shift for all transitions is crude, and those within an ion's own shell, which colour many such crystals, are missing.", "The onsets share the error of HSE06's gap. We have no test on such salts of divalent manganese, and in our tests on ten ionic halides without moments, to which it gave 4 to 6 eV, HSE06 was 1.1 to 2.6 eV narrower than the measured band gap.", "The remaining notes are on the crystal's structure and ground state.", "In our tests on five chlorides and bromides, the gap in r²SCAN with a U was up to 1.5 eV too narrow.", "r²SCAN+U+rVV10 can choose the wrong magnetic order, or give one to a crystal that really has none."], "values": {"refractive_index_at_long_wavelengths": 1.81, "electronic_permittivity": 3.28, "refractive_index_at_589_nm": 1.85, "birefringence_at_long_wavelengths": 0.001, "birefringence_at_589_nm": 0.002, "abbe_number": 28, "onset_of_direct_absorption_at_1_per_μm_eV": 4.81, "onset_above_band_gap_eV": 0.35, "onset_of_direct_absorption_at_10_per_μm_eV": 5.06, "direct_absorption_at_589_nm_per_μm": 0, "efficiency_of_an_ideal_solar_cell_0.5_μm_thick_by_direct_absorption_percent": 0.0}, "structure": {"cell": {"a": 5.341, "c": 27.936}, "sites": [["Cs", "4e", 0, 0, 0.1804], ["K", "2a", 0, 0, 0], ["Mn", "4e", 0, 0, 0.4038], ["Br", "2b", 0, 0, 0.5], ["Br", "4e", 0, 0, 0.3091], ["Br", "8g", 0, 0.5, 0.0904]], "relaxed_in": "r²SCAN+U+rVV10 (U = 1.7 eV on Mn)", "starting_structure": "a calculated one from the Alexandria database"}, "ground_state": {"method": "r²SCAN+U+rVV10", "program": "dft", "energy_above_hull_meV_per_atom": 43, "magnetic_order": "antiferromagnetic"}, "notes_on_the_results": {"notes": ["Every transition is moved up by 0.61 eV, which makes the least direct gap 4.67 eV, as in HSE06. The band gap in HSE06 is 4.47 eV, and without phonons nothing is absorbed between the two.", "The transition across r²SCAN+U+rVV10's least direct gap is forbidden or nearly so: its Kane energy 2|p|²/m is under 0.01 eV. The first transition at that point whose mean Kane energy is 1 eV or more lies 0.38 eV higher.", "The polarisations' onsets lie close together: their spread, from where one reaches 1 per μm to where all do, is 0.03 eV.", "Up to 12 eV, the mean ε₂, smoothed by 0.1 eV, has peaks of 3.0 at 5.7 eV, 4.1 at 7.6 eV and 4.3 at 8.8 eV."]}, "run_times": {"this_property": ["HSE06 single point with band energies (24 atoms, 15 k-points, bands at 7 k-points, spin-polarised): 50 s on 32 vCPUs (Intel Xeon).", "r²SCAN+U+rVV10 single point with independent-particle optics (24 atoms, 48 k-points, 24-point k-mesh for the optics, 263 bands, k·p interpolation between the k-points, spin-polarised): 3.5 min on 16 vCPUs (Intel Xeon).", "r²SCAN+U+rVV10 single point with independent-particle optics (24 atoms, 48 k-points, 1 k-point for the optics, 85 empty bands, spin-polarised): 59 s on 16 vCPUs (Intel Xeon).", "Together these used 98 vCPU-minutes."]}}